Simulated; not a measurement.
{"material": "GaN with Sc on 41.7% of the cation sites, as a (0001) film at -2% biaxial strain", "series": ["GaN with n Sc on cation sites, in a cell of 48 formula units, as a film at -2% strain: the number n changes", "GaN with 20 Sc on cation sites, in a cell of 48 formula units, as a film: the strain changes"], "method": "Plane-wave PAW DFT in our DFT code, with static nuclei, in a neutral periodic cell of 48 formula units, Ga28Sc20N48. Structures were searched with the learned potential PET-MAD, which also proposed the steps, and relaxed on r²SCAN+rVV10's forces at the k-point (¼, ¼, ¼). Values in r²SCAN, PBEsol and LDA are each relaxed again in that functional, on its own lattice, and HSE06's are single points on the r²SCAN+rVV10 structures. Energies, gaps and charges are taken on four k-points that include Γ, after a search for lower electronic states, which also tries spin in the main method, and in the others if the gap is narrow. A gap is between the last filled and the first empty level there, a defect's included. The smooth cutoff is centred at 570 eV, or 510 eV in HSE06. The film is a bulk cell with no surfaces, whose plane is held at this strain from the same composition's stress-free wurtzite phase (positive is tensile). Its height is free. The cations are in one fixed quasi-random arrangement. Coordinations are Hoppe's effective ones, with their weighted bond lengths. The dopants' and vacancies' sites aren't searched again in the reversed state, so it can differ in energy. Uniform reversal is a climbing elastic band on which the columns of atoms along c are held in step. The atoms are otherwise free. A barrier is its top over the starting state. That top wasn't tested for a second unstable direction, so a lower way may lie beside it. The polarisation is half the charge that a reversal moves along c, by Berry phases. Those phases, and the images' and the reversed state's energies, are at (¼, ¼, ¼). The steepest slope is the field along c at which the band's own path would run downhill throughout. Nothing is relaxed in a field, so it only estimates the intrinsic coercive field. Real films switch by nuclei and moving walls, at lower fields. The free path holds no atoms, and its barrier depends on the cell's size. It was searched with PET-MAD, on which its way between the saddles rests. The other methods have only the saddle that is highest in the main one.", "known_errors": ["The checks against measurements give mean differences, for r²SCAN+rVV10 unless another method is named. Our marks were set beforehand. A value's is in brackets, and changes between compositions or stresses have to be within 50% of their size, with 80% going the right way.", "The polarisation, against the remanent one of AlScN, AlBN, AlYN, AlGdN, GaScN and ZnMgO films: 7% off on 15 values (mark 10%); the changes are 37% off; 6 of 6 go the right way. This met our marks.", "The steepest slope of a uniform reversal's energy against its polarisation, in stress-free cells, against alloy films' coercive fields: 4.0 times as large on 9 values (mark 50%). This missed our marks. In clamped AlScN it's 6 times. Films switch by nuclei and moving walls.", "That slope's relative changes, against those of coercive fields: the changes are 39% off; 12 of 14 go the right way. This met our marks.", "Barriers have no measured values. Other dopants weren't checked, nor the effects of vacancies.", "VASP's r²SCAN+rVV10 differs by 1% on 6 barriers (of 228 meV per formula unit on average).", "In undoped crystals, on 24 barriers (of 409 meV per formula unit on average), the differences from the RPA are 3% for r²SCAN+rVV10, 4% for r²SCAN, 8% for PBEsol, 4% for LDA and 2% for HSE06.", "The free path is searched twice, the second time harder, and the lower sound one is kept. ", "Our DFT code warns that the Berry phases' mesh is coarse, but 2×2×4 k-points changed 7 polarisations by 0.2% at most.", "Another quasi-random arrangement of the dopants changed 12 uniform barriers by 4% on average, and 19 meV per formula unit at most."], "starting_state": {"r²SCAN+rVV10": {"a_A": 3.266, "c_A": 5.305, "c_over_a": 1.624, "mean_u": 0.3797, "least_and_most_buckling_of_a_column_A": [0.52, 0.71], "volume_per_cation_site_A3": 24.51, "by_element": {"Ga": {"coordination": 4.0, "bond_A": 1.951, "bader_charge_e": 1.64}, "Sc": {"coordination": 4.0, "bond_A": 2.063, "bader_charge_e": 1.88}, "N": {"coordination": 3.9, "bond_A": 1.99, "bader_charge_e": -1.74}}, "mean_stress_in_the_plane_GPa": -5.5}, "gap_eV": {"r²SCAN+rVV10": 3.22, "HSE06": 4.04}}, "uniform_reversal": {"by the layered hexagonal structure": {"motion": "Each buckled layer flattens, and buckles the other way.", "barrier_meV_per_formula_unit": {"r²SCAN+rVV10": 389.4, "r²SCAN": 392.1, "PBEsol": 369.0, "LDA": 378.7, "HSE06": 396.3}, "polarisation_uC_per_cm2": {"r²SCAN+rVV10": 122.4, "r²SCAN": 122.3, "PBEsol": 122.6, "LDA": 124.6}, "steepest_slope_as_a_field_there_and_back_MV_per_cm": {"r²SCAN+rVV10": [29.0, 28.7], "r²SCAN": [29.5, 29.0], "PBEsol": [27.3, 27.0], "LDA": [28.1, 27.9]}, "reversed_state's_energy_meV_per_formula_unit": {"r²SCAN+rVV10": -1.5, "r²SCAN": -1.3, "PBEsol": -1.3, "LDA": -1.5}, "r²SCAN+rVV10": {"anions'_mean_travel_against_the_cations_A": 1.275, "effective_charge_of_an_anion_over_that_travel_e": -2.94, "images": {"charge_switched_uC_per_cm2": [0.0, 3.7, 11.2, 27.7, 54.6, 86.7, 121.7, 157.0, 189.6, 216.6, 233.3, 240.9, 244.8], "energy_meV_per_formula_unit": [0.0, 8.7, 36.4, 99.5, 217.3, 338.2, 389.0, 338.0, 216.2, 99.2, 35.3, 7.1, -1.5], "largest_force_left_eV_per_A": 0.04}}, "top": {"r²SCAN+rVV10": {"a_A": 3.266, "c_A": 4.949, "c_over_a": 1.515, "mean_u": 0.4994, "least_and_most_buckling_of_a_column_A": [0.0, 0.01], "volume_per_cation_site_A3": 22.86, "by_element": {"Ga": {"coordination": 3.1, "bond_A": 1.84, "bader_charge_e": 1.67}, "Sc": {"coordination": 3.8, "bond_A": 2.013, "bader_charge_e": 1.86}, "N": {"coordination": 3.1, "bond_A": 1.894, "bader_charge_e": -1.75}}, "mean_stress_in_the_plane_GPa": -31.2}, "gap_eV": {"r²SCAN+rVV10": 2.5, "HSE06": 3.3}}}}, "lowest_free_path_found": {"search": "PET-MAD relaxed 10 paths, towards 1 reversed state. The one that was kept, by its r²SCAN+rVV10 top, began as the route by the layered hexagonal structure, taken by single columns. It has 21 high summits in PET-MAD, of which r²SCAN+rVV10 refined 1.", "barrier_meV_per_formula_unit": {"r²SCAN+rVV10": 78.0, "r²SCAN": 71.7, "PBEsol": 71.8, "LDA": 77.7, "HSE06": 67.7}, "r²SCAN+rVV10": {"barrier_eV_per_cell": 3.74, "barrier_over_the_lowest_uniform_one": 0.2, "columns_at_the_top": {"under a fifth of the way": 9, "on their way": 1, "over four fifths of the way": 14}}, "top": {"r²SCAN+rVV10": {"a_A": 3.266, "c_A": 5.444, "c_over_a": 1.667, "mean_u": 0.5241, "least_and_most_buckling_of_a_column_A": [-0.78, 0.75], "volume_per_cation_site_A3": 25.15, "by_element": {"Ga": {"coordination": 3.9, "bond_A": 1.943, "bader_charge_e": 1.64}, "Sc": {"coordination": 4.0, "bond_A": 2.063, "bader_charge_e": 1.88}, "N": {"coordination": 3.8, "bond_A": 1.985, "bader_charge_e": -1.74}}, "mean_stress_in_the_plane_GPa": -5.4}, "gap_eV": {"r²SCAN+rVV10": 2.94, "HSE06": 3.74}}}, "changes": {"from": "GaN with Sc on 41.7% of the cation sites, as a (0001) film at 0% biaxial strain", "the barrier to uniform reversal by the layered hexagonal structure, in meV per formula unit": {"r²SCAN+rVV10": 131.7, "r²SCAN": 125.9, "PBEsol": 128.8, "LDA": 136.6, "HSE06": 127.9, "methods_agree_on_the_sign": "yes"}, "the barrier on the lowest free path found, in meV per formula unit": {"r²SCAN+rVV10": 3.2, "r²SCAN": 1.3, "PBEsol": 2.3, "LDA": 3.7, "HSE06": -0.2, "methods_agree_on_the_sign": "too close to tell"}, "the polarisation that reverses by the layered hexagonal structure, in μC/cm²": {"r²SCAN+rVV10": 11.0, "r²SCAN": 10.4, "PBEsol": 10.9, "LDA": 11.7, "methods_agree_on_the_sign": "yes"}}, "r²SCAN+rVV10_structure_at_the_top_by_the_layered_hexagonal_structure": {"cell_A": [[9.799, 0.0, 0.0], [0.0, 11.315, 0.0], [0.0, 0.0, 9.898]], "fractional_positions": {"Ga": "0.0006 0.0114 0.9685; 0.1612 0.2437 0.9719; 0.9917 0.0013 0.4714; 0.1600 0.2496 0.4704; 0.9900 0.1704 0.7142; 0.1544 0.4152 0.7209; 0.0041 0.6746 0.2049; 0.1688 0.9207 0.2351; 0.9905 0.4999 0.4643; 0.9971 0.6667 0.7328; 0.1628 0.9231 0.7071; 0.3361 0.1634 0.2144; 0.4916 0.4077 0.2187; 0.5089 0.2478 0.4784; 0.5024 0.7435 0.9714; 0.5040 0.9192 0.2257; 0.5083 0.9171 0.7128; 0.8337 0.2521 0.9969; 0.6791 0.0020 0.4720; 0.8331 0.2509 0.4475; 0.6774 0.1643 0.7305; 0.8352 0.4156 0.7202; 0.6636 0.4993 0.9756; 0.8379 0.9110 0.2060; 0.6700 0.4980 0.4663; 0.8343 0.7498 0.4664; 0.6769 0.6701 0.7161; 0.8400 0.9179 0.7318", "Sc": "0.0037 0.1570 0.2273; 0.1595 0.4103 0.2225; 0.9948 0.4947 0.9714; 0.1658 0.7632 0.9662; 0.1550 0.7514 0.4734; 0.3368 0.9985 0.9647; 0.5035 0.2512 0.9636; 0.3372 0.0098 0.4726; 0.3283 0.1715 0.7212; 0.5115 0.4170 0.7178; 0.3289 0.4952 0.9656; 0.3335 0.6668 0.2227; 0.3297 0.4895 0.4746; 0.5088 0.7535 0.4723; 0.3342 0.6698 0.7184; 0.6718 0.9954 0.9658; 0.6653 0.1612 0.2177; 0.8260 0.4232 0.2230; 0.8323 0.7491 0.9679; 0.6653 0.6663 0.2223", "N": "0.9987 0.9859 0.2283; 0.1781 0.2368 0.2366; 0.9945 0.1653 0.4597; 0.1471 0.4132 0.4505; 0.9995 0.0072 0.7114; 0.1471 0.2554 0.7051; 0.9955 0.1716 0.9815; 0.1627 0.4017 0.9923; 0.9966 0.5153 0.2010; 0.1626 0.7584 0.2223; 0.9864 0.6590 0.4829; 0.1588 0.9274 0.4671; 0.9960 0.5003 0.7347; 0.1565 0.7587 0.7167; 0.0054 0.6661 0.9547; 0.1583 0.9336 0.9744; 0.3386 0.0004 0.2221; 0.4905 0.2488 0.2014; 0.3358 0.1849 0.4914; 0.5132 0.4095 0.4926; 0.3360 0.9916 0.7154; 0.5153 0.2412 0.7396; 0.3230 0.1711 0.9439; 0.5059 0.4230 0.9434; 0.3361 0.4929 0.2241; 0.4972 0.7609 0.2438; 0.3310 0.6645 0.4759; 0.5147 0.9297 0.4785; 0.3198 0.4918 0.7156; 0.5158 0.7516 0.6989; 0.3378 0.6698 0.9634; 0.5031 0.9013 0.9591; 0.6725 0.9858 0.2055; 0.8363 0.2513 0.2257; 0.6700 0.1648 0.4540; 0.8321 0.4140 0.4570; 0.6737 0.0012 0.7316; 0.8309 0.2536 0.7176; 0.6772 0.1666 0.9927; 0.8185 0.4122 0.9859; 0.6443 0.4930 0.2296; 0.8419 0.7511 0.2002; 0.6799 0.6605 0.4485; 0.8340 0.9121 0.4794; 0.6846 0.5101 0.7117; 0.8350 0.7537 0.7342; 0.6580 0.6591 0.9893; 0.8504 0.9213 0.9582"}}, "run_times": ["one route's r²SCAN+rVV10 relaxations and elastic bands in our DFT code, with starts and steps from PET-MAD (96 atoms): 1,185 s on 8 vCPUs (Intel Xeon).", "a search for paths with PET-MAD, and its r²SCAN+rVV10 saddles in our DFT code, 2 runs (96 atoms): 1,581 to 3,409 s each on 16 vCPUs (AMD EPYC).", "r²SCAN+rVV10 single points in our DFT code, with a search for lower electronic states and Bader charges (96 atoms): 773 s on 8 vCPUs (Intel Xeon).", "the phases, bands and saddle relaxed again in r²SCAN, in our DFT code, with steps from PET-MAD (96 atoms): 853 s on 8 vCPUs (Intel Xeon).", "r²SCAN single points in our DFT code, with a search for lower electronic states (96 atoms): 329 s on 8 vCPUs (AMD EPYC).", "the phases, bands and saddle relaxed again in PBEsol, in our DFT code, with steps from PET-MAD (96 atoms): 437 s on 8 vCPUs (Intel Xeon).", "PBEsol single points in our DFT code, with a search for lower electronic states (96 atoms): 198 s on 8 vCPUs (Intel Xeon).", "the phases, bands and saddle relaxed again in LDA, in our DFT code, with steps from PET-MAD (96 atoms): 726 s on 8 vCPUs (Intel Xeon).", "LDA single points in our DFT code, with a search for lower electronic states (96 atoms): 88 s on 8 vCPUs (Intel Xeon).", "HSE06 single points in our DFT code, with a search for lower electronic states (96 atoms): 697 s on 16 vCPUs (AMD EPYC).", "r²SCAN+rVV10 single points in our DFT code, with a search for lower electronic states and Berry phases (96 atoms): 437 s on 16 vCPUs (AMD EPYC).", "r²SCAN single points in our DFT code, with a search for lower electronic states and Berry phases (96 atoms): 604 s on 8 vCPUs (AMD EPYC).", "PBEsol single points in our DFT code, with a search for lower electronic states and Berry phases (96 atoms): 212 s on 8 vCPUs (Intel Xeon).", "LDA single points in our DFT code, with a search for lower electronic states and Berry phases (96 atoms): 200 s on 8 vCPUs (AMD EPYC)."]}